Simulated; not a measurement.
{"formula": "SiO2", "space_group": "C222_1", "property": "phonon spectrum", "method": {"name": "harmonic phonons by finite displacements in r²SCAN", "program": "Our DFT code for the forces and phonopy 4.13 for the interpolation, with our own scripts for the force constants and sums", "known_error": "In our tests of r²SCAN, 11 of 136 crystals with a measured structure had an imaginary mode, and in 7 crystals whose lowest mode was at 20i to 73i cm⁻¹, VASP's lay within 9 cm⁻¹ of it."}, "notes": ["The LO–TO splitting is from Born charges and ε∞ found by perturbation theory in our DFT code with r²SCAN.", "The optical frequencies at Γ are without the shift of the longitudinal modes.", "The zone's boundary is listed only where a wave doubles the cell.", "Wavevectors q are in the reciprocal axes of the conventional cell. After ≡ comes the shortest equivalent one.", "The remaining notes are on the crystal's structure and ground state.", "The gap in r²SCAN is typically 20 to 30% too narrow, by our tests."], "caution": "Some of these results are doubtful; see the notes after them.", "structure": {"cell": {"a": 4.932, "b": 8.827, "c": 8.202}, "sites": [["Si", "8c", 0.0914, 0.1639, 0.0628], ["O", "4a", 0.1912, 0, 0], ["O", "4b", 0, 0.1544, 0.25], ["O", "8c", 0.1593, 0.2187, 0.549]], "relaxed_in": "r²SCAN", "starting_structure": "a calculated one from the Materials Project"}, "values": {"has_imaginary_modes": null, "highest_frequency_cm-1": 1284, "optical_frequencies_at_gamma_cm-1": [52, 65, 92, 126, 215, 225, 254, 276, 336, 340, 377, 387, 422, 429, 446, 450, 462, 464, 500, 699, 760, 780, 781, 784, 809, 1082, 1084, 1086, 1087, 1106, 1170, 1184, 1258], "highest_longitudinal_frequency_at_gamma_cm-1": 1284, "frequencies_at_zone_boundary_cm-1": {"q = (1, 0, 0) ≡ (0, 1, 0)": [18, 35, 93, 132, 160, 166, 221, 279, 312, 317, 319, 327, 357, 361, 363, 372, 395, 397, 436, 436, 494, 596, 611, 720, 783, 801, 806, 837, 1085, 1085, 1105, 1106, 1203, 1204, 1213, 1232], "q = (1, 0, 1/2) ≡ (0, 1, 1/2)": [20, 20, 50, 50, 188, 188, 282, 282, 299, 299, 318, 318, 339, 339, 388, 388, 408, 408, 414, 414, 532, 532, 688, 688, 794, 794, 815, 815, 1085, 1085, 1106, 1106, 1195, 1195, 1232, 1232], "q = (1/2, 1/2, 0)": [29, 71, 107, 132, 168, 199, 240, 242, 266, 284, 304, 305, 334, 338, 383, 384, 405, 419, 441, 452, 506, 610, 619, 716, 786, 801, 802, 814, 1082, 1083, 1101, 1111, 1195, 1201, 1213, 1239], "q = (0, 0, 1/2)": [40, 40, 48, 48, 145, 145, 161, 161, 211, 211, 296, 296, 359, 359, 411, 411, 440, 440, 458, 458, 513, 513, 730, 730, 781, 781, 803, 803, 1083, 1083, 1087, 1087, 1164, 1164, 1272, 1272], "q = (1/2, 1/2, 1/2)": [47, 47, 113, 113, 172, 172, 247, 247, 283, 283, 306, 306, 344, 344, 381, 381, 404, 404, 436, 436, 548, 548, 696, 696, 785, 785, 805, 805, 1082, 1082, 1106, 1106, 1193, 1193, 1233, 1233]}, "dispersion_cm-1": {"(ζ, 0, 0)": {"ζ = 0": [0, 0, 0, 52, 65, 92, 126, 215, 228, 254, 276, 336, 340, 377, 387, 426, 429, 450, 462, 464, 465, 546, 699, 760, 781, 784, 786, 809, 1082, 1084, 1086, 1106, 1170, 1184, 1216, 1279], "ζ = 1/2": [30, 83, 146, 170, 186, 187, 227, 232, 245, 276, 284, 314, 315, 341, 364, 380, 417, 436, 445, 457, 525, 596, 627, 696, 789, 803, 807, 818, 1082, 1083, 1101, 1111, 1196, 1201, 1208, 1244], "ζ = 1": [18, 35, 93, 132, 160, 166, 221, 279, 312, 317, 319, 327, 357, 361, 363, 372, 395, 397, 436, 436, 494, 596, 611, 720, 783, 801, 806, 837, 1085, 1085, 1105, 1106, 1203, 1204, 1213, 1232]}, "(0, ζ, 0)": {"ζ = 0": [0, 0, 0, 52, 65, 92, 127, 215, 225, 254, 276, 336, 340, 377, 387, 422, 429, 446, 462, 464, 500, 520, 701, 760, 780, 781, 784, 813, 1082, 1086, 1087, 1106, 1170, 1184, 1236, 1258], "ζ = 1/2": [22, 51, 77, 89, 92, 172, 199, 227, 247, 267, 293, 318, 354, 373, 391, 399, 417, 436, 436, 449, 511, 552, 650, 753, 770, 792, 796, 832, 1086, 1086, 1094, 1108, 1186, 1187, 1225, 1251], "ζ = 1": [18, 35, 93, 132, 160, 166, 221, 279, 312, 317, 319, 327, 357, 361, 363, 372, 395, 397, 436, 436, 494, 596, 611, 720, 783, 801, 806, 837, 1085, 1085, 1105, 1106, 1203, 1204, 1213, 1232]}, "(0, 0, ζ)": {"ζ = 0": [0, 0, 0, 52, 65, 92, 126, 215, 225, 256, 276, 336, 343, 377, 387, 422, 433, 446, 450, 464, 500, 520, 699, 760, 780, 781, 798, 809, 1082, 1084, 1086, 1087, 1145, 1184, 1258, 1284], "ζ = 1/4*": [28, 34, 36, 51, 91, 116, 141, 205, 222, 224, 291, 318, 344, 372, 396, 420, 434, 446, 451, 463, 507, 517, 705, 753, 781, 781, 800, 807, 1082, 1083, 1086, 1087, 1150, 1177, 1264, 1280], "ζ = 1/2": [40, 40, 48, 48, 145, 145, 161, 161, 211, 211, 296, 296, 359, 359, 411, 411, 440, 440, 458, 458, 513, 513, 730, 730, 781, 781, 803, 803, 1083, 1083, 1087, 1087, 1164, 1164, 1272, 1272]}}, "density_of_states": {"bin_width_cm-1": 100, "percent_of_modes": [7, 10, 11, 15, 12, 5, 3, 8, 5, 0, 7, 9, 6], "percent_imaginary": 0.1}, "mean_frequency_cm-1": null, "zero_point_energy_meV_per_atom": null, "vibrational_entropy_J_per_K_mol_atoms": null, "isochoric_heat_capacity_J_per_K_mol_atoms": null}, "measured": ["Measured on SiO2 (P42/mnm): highest zone-centre phonon 966.2 cm⁻¹ (Raman)."], "ground_state": {"method": "r²SCAN", "program": "our DFT code", "energy_above_hull_meV_per_atom": 9, "magnetic_order": "none"}, "notes_on_the_results": {"notes": ["The force constants are from frozen waves at 12 distinct wavevectors, on a superlattice that is at least 19 Å across. One more wave was calculated, where the interpolation was imaginary. One further wave was calculated apart, and the interpolation doesn't use it.", "It isn't settled whether any mode is imaginary. The lowest calculated mode is 15i cm⁻¹ at q = (0, 1, 3/8). That mode's stiffness is within the calculation's noise of zero. It has 73% of its kinetic energy on O and 27% on Si. O moves furthest.", "The sums over the modes don't count as values, since they need every mode to be real, which is in doubt. With every imaginary mode taken as a real one of the same size, the sums over the zone give a mean frequency of 564 cm⁻¹, a zero-point energy of 104.9 meV per atom, and at 298 K an entropy of 14.9 and a heat capacity of 14.8 J/(K·mol of atoms). The lowest gap in the spectrum runs from 837 to 1081 cm⁻¹.", "The dispersion's lines are in the reciprocal axes of the conventional cell, and run from Γ up to the wave that doubles the primitive cell. A point with * is interpolated, which is least sure for the lowest branches, and can make a real mode imaginary. At ζ = 0 the longitudinal modes have their shift for that direction. Here the interpolation may well make the lowest modes too soft.", "The remaining notes are on the crystal's structure and ground state.", "The crystal's relaxation moved far from the starting structure.", "The crystal lies 9 meV per atom above another structure of this formula, a measured one (COD 9005017) in space group P3_221."]}, "run_times": {"this_property": ["Our DFT code, r²SCAN single point, 22 runs (12 atoms): from 18 s to 28 s (both of those: 96 k-points) on 4 vCPUs (Intel Xeon), summing to 8.3 min.", "Our DFT code, r²SCAN single point, 192 runs: from 5 s (24 atoms, 48 k-points) to 56 s (48 atoms, 24 k-points) on 16 vCPUs, summing to 52 min.", "Our DFT code, r²SCAN DFPT permittivity and Born charges with their ground state (12 atoms, 48 k-points, further k-points of its own for the field's response): 6 s on 16 vCPUs (AMD EPYC).", "phonopy, phonon spectrum and thermal properties from given force constants (12 atoms): 4 s on 4 vCPUs (AMD EPYC).", "Our DFT code, r²SCAN single point (12 atoms, 120 k-points): 15 s on 4 vCPUs (AMD EPYC).", "Our DFT code, r²SCAN single point, 9 runs (96 atoms, 15 k-points): 32 to 39 s each on 16 vCPUs (AMD EPYC), summing to 5.3 min.", "phonopy, phonon density of states from given force constants (12 atoms): 4 s on 4 vCPUs (Intel Xeon).", "phonopy, phonon dispersion from given force constants (12 atoms): 2 s on 4 vCPUs (Intel Xeon).", "Together these used 16 vCPU-hours."]}}